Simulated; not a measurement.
{"formula": "NiPd3Si4", "space_group": "P2_1/m", "property": "surface energy and work function", "of": {"face": "(1 0 0)", "terminations": ["Si, with Si at 0.11 Å and Ni2Pd2 at 0.97 Å beneath it as cut", "Si, with Si at 0.08 Å and 4 Pd at 1.08 Å beneath it as cut"]}, "method": {"name": "r²SCAN on a slab", "program": "dft", "known_error": "In our r²SCAN tests, work functions were 0.2 eV too low on average and up to 0.7 (37 faces of 16 crystals), and five elements' mean surface energies within 21% of measurement; compounds' are untested."}, "notes": ["The slab has no spin, so any moment that Ni would take up at the face is left out.", "The surface stress is rough: in our test on one face of a metal, it went from 0.8 to 1.9 N/m with the mesh and the thickness.", "The cut breaks 21.8 Pd–Si (2.37 to 2.63 Å), 7.3 Ni–Si (2.34 to 2.46 Å), 4.9 Ni–Pd (2.81 to 2.83 Å) and 4.9 Pd–Pd (2.82 to 2.84 Å) bonds per nm², for the two new faces together.", "The slab's two sides differ, so its energy and stress are their means, and any pair of numbers is in the order of the terminations.", "The slab is bare and stoichiometric. A learned potential (PET-OMat) chose its cut and starting positions, from which r²SCAN relaxed it, with its middle held. A reconstruction may have been missed, and no other thickness was tried."], "structure": {"cell": {"a": 5.471, "b": 3.431, "c": 12.009, "beta": 90.19}, "sites": [["Ni", "2e", 0.0029, 0.25, 0.1501], ["Pd", "2e", 0.0065, 0.25, 0.6601], ["Pd", "2e", 0.501, 0.25, 0.0936], ["Pd", "2e", 0.5048, 0.25, 0.5995], ["Si", "2e", 0.1565, 0.25, 0.9619], ["Si", "2e", 0.1767, 0.25, 0.463], ["Si", "2e", 0.6821, 0.25, 0.2787], ["Si", "2e", 0.6971, 0.25, 0.7975]], "relaxed_in": "r²SCAN", "starting_structure": "an ordered model of a disordered alloy, made by putting other elements into a structure from the Materials Project or the Crystallography Open Database and relaxing it with the learned potential PET-OMat", "slab": {"atoms": 32, "thickness_A": 10.9, "surface_cell": {"a": 3.43, "b": 12.01, "gamma": 90.0}}}, "values": {"mean_surface_energy_J_per_m2": 1.79, "work_function_eV": [4.91, 4.92], "mean_tensile_surface_stress_averaged_over_directions_N_per_m": 1.8, "outer_atoms_move_out_from_slab_middle_A": [{"Si": -0.03}, {"Si": -0.16}]}, "ground_state": {"method": "r²SCAN", "program": "dft", "energy_above_hull_meV_per_atom": 37, "magnetic_order": "none"}, "notes_on_the_results": {"notes": ["Another cut of this face gives 1.76 J/m², as the mean of its two sides.", "Another cut of this face gives 1.85 J/m²."]}, "run_times": {"this_property": ["The learned potential PET-OMat, first guess at the structure, which DFT may not use (16 atoms): 13 s on 4 vCPUs (AMD EPYC).", "The learned potential PET-OMat, screening and relaxations of candidate slabs, 3 runs (at most 112 atoms): from 51 s (1 face) to 4.0 min (15 faces) on 16 vCPUs, summing to 5.8 min.", "r²SCAN relaxation in a fixed cell, 5 runs (cell with vacuum): from 31 s (32 atoms, 33 k-points, 5 steps) to 2.6 min (64 atoms, 18 k-points, 6 steps) on 16 vCPUs (AMD EPYC), summing to 6.9 min.", "r²SCAN single point, 9 runs: from 29 s (16 atoms, 960 k-points) to 2.3 min (64 atoms, 40 k-points, cell with vacuum) on 16 vCPUs (AMD EPYC), summing to 9.9 min.", "Together these used 6.1 vCPU-hours.", "These runs were for 5 cuts of its faces together."]}}